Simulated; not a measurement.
{"formula": "Ca3Ni8Cu", "space_group": "R-3m", "property": "barrier to an atom's migration", "of": {"atom": "Ni", "mechanism": "interstitial", "path": "the easiest that leads in all three directions"}, "method": {"name": "r²SCAN in a supercell, on paths from nudged elastic bands in the learned potential PET-OMat", "program": "The DFT code, with UPET 0.3.1 and ASE 3.30 for the paths", "known_error": ""}, "notes": ["The barrier is the least energy, above the lowest form of one isolated interstitial, at which the hops that were found join into one network in three directions. The energy to make the interstitial, its binding to other defects, and zero-point motion are left out.", "The supercell has 48 atoms and repeats every 9.9 Å, with the crystal's lattice held. The interstitial is neutral, since the crystal is a metal.", "The potential's own figures, the hops' lengths and the size corrections come from structures that the learned potential PET-OMat relaxed and DFT didn't. The potential was trained on PBE.", "Each energy has its own size correction, for the strain between the defect and its periodic copies, which the potential finds in a cell of 288 atoms.", "An element's sites are numbered in the order in which the structure lists them.", "The search follows a limited number of forms and hops, and can miss a lower path.", "Fixed settings of the search for hops, unless a run says otherwise: BFGS relaxes the defect's forms to 0.015 eV/Å or for 150 steps, whichever comes first. Each hop is first relaxed halfway along, in up to 5 of the roomiest ways past the atoms in between. Only hops that may bear on a barrier, and a few more, get a band, by one of those ways. Another way gets one only if its middle lies below that band's top, so a lower way can be missed. A band starts with 5 to 9 images between its ends, and has springs of 1 eV/Å² and the improved tangent. FIRE moves it to 0.3 eV/Å or for 25 steps, and then, with its top image climbing and looser limits for the others, to 0.04 eV/Å or for 80 steps. A band that passes a resting place is split there. A top image that hasn't settled is then moved on its own, by BFGS. A hop is given up if its ends relax to other places, if over 0.12 eV/Å is left on its top image, or if an atom jumps over 2.2 Å between images. In a larger cell BFGS relaxes each form and saddle to 0.01 eV/Å or for 110 steps, with a saddle kept from moving along its unstable mode, or along its band if none is found. It counts as lost there if its fastest atom's distance to one of its 4 nearest neighbours changes by over 0.3 Å. Any band still running 120 minutes into the search is stopped, and so is any relaxation at 180 minutes.", "Fixed settings of the denser bands in PET-OMat: up to 12 hops that still have no saddle, and may decide the easiest path or the barrier that was asked for, get such bands from two starts, and keep the lower. Those have 7 to 35 images between their ends, whatever number the run has set, and springs of 5 eV/Å². FIRE moves them whole for up to 250 steps, and only then do their top images climb, by BFGS. They are given up 220 minutes into the search, and in this potential the search's other two limits on time are 180 minutes longer than usual.", "Fixed settings of DFT's correction of a hop: it takes up to 10 quasi-Newton steps, which start from the potential's force constants and move no atom over 0.2 Å. They end once the next is predicted to change the energy by under 0.02 eV, or 0.06 after the last that is allowed, and that change is added. A saddle whose first forces reach 0.15 eV/Å (rms) is also tested by a step off it, if any step is left.", "The remaining notes are on the crystal's structure and ground state.", "r²SCAN can give a metal moments that are too large, or that the real one lacks, and can choose the wrong order."], "caution": "Some of these results are doubtful; see the notes after them.", "values": {"barrier_in_all_three_directions_eV": 0.56, "hops_calculated_in_DFT": [{"between": "form C and form C", "atoms_move_by_Å": [2.37, 1.12, 1.06], "saddle_above_the_lowest_form_eV": 0.52}, {"between": "form B and form C", "atoms_move_by_Å": [2.49, 2.12, 1.12], "saddle_above_the_lowest_form_eV": 0.55}, {"between": "form B and form B", "length_Å": 3.04, "saddle_above_the_lowest_form_eV": 0.56}], "energy_above_the_lowest_form_eV": {"form A": 0.0, "form C": 0.44}, "neighbours_of_the_moving_atom": {"at_the_limiting_saddle": "2 Ca at 2.24 Å, 2 Cu at 2.42 Å and 4 Ni at 2.46 Å", "nearest_other_atom_there": "Ni at 3.54 Å", "nearest_Ca_there_had_they_not_moved": "1.59 Å"}, "size_correction_in_the_barrier_eV": 0.01, "by_the_learned_potential_alone": {"barrier_in_all_three_directions_eV": 0.7, "energies_along_the_limiting_hop_without_size_correction_eV": [0.2, 0.38, 0.61, 0.69, 0.59, 0.38, 0.21], "limiting_hop_bows_by_Å": 0.0}}, "structure": {"cell": {"a": 4.971, "c": 24.142}, "sites": [["Ca", "3a", 0, 0, 0], ["Ca", "6c", 0, 0, 0.1386], ["Ni", "6c", 0, 0, 0.3323], ["Ni", "18h", 0.1672, 0.8328, 0.2537], ["Cu", "3b", 0, 0, 0.5]], "relaxed_in": "r²SCAN", "starting_structure": "a calculated one from the Open Quantum Materials Database"}, "ground_state": {"method": "r²SCAN", "program": "dft", "energy_above_hull_meV_per_atom": 3, "magnetic_order": "ferromagnetic", "kind_of_order_is_decided_in_this_method": false}, "notes_on_the_results": {"notes": ["As the potential relaxes it, without DFT, the interstitial can rest in several forms. Form A is at (0.00, 0.00, 0.06), with 2 Ca at 2.30 to 2.35 Å and 6 Ni at 2.48 Å. Form B, which is 0.20 eV higher, is at (0.00, 0.00, 0.19), with 3 Ni at 2.29 Å and 1 Ca at 2.35 Å (1 atom of Ca has moved 1.2 Å). Form C, which is 0.47 eV higher, is a pair of Ni atoms 2.12 Å apart, in place of one on a site of Ni1. Form D, which is 0.41 eV higher, is at (0.17, 0.34, 0.00), with 7 Ni at 2.11 to 2.44 Å and 1 Ca at 2.19 Å.", "For the lowest interstitial and 1 of the other saddles, DFT's energy is that of a structure which the potential relaxed and DFT didn't, since DFT's forces on it were already small.", "The supercell's net moment is 11.1 μB with the interstitial at rest, and 11.1 at the saddle, where the moving Ni has 0.2. Each was started from one pattern of spins, and other states of the spins or orbitals, which weren't searched, could shift the barrier.", "On the potential's interstitial and saddle, r²SCAN found forces of 0.06 eV/Å (rms). Relaxing the saddle in r²SCAN moved atoms by up to 0.07 Å. That took 1 step for the saddle.", "Of 40 candidate hops, the potential has a finished band for 24. The search dropped 12 of the 40 beforehand, for lying over about 5 eV halfway or for sliding to another resting place. With no correction for the cell's size, it has the limiting hop's top at 0.69 eV. The lowest hops that this calculation left to the potential are one from form D to form C, of 1.06 Å, with its top at 0.50 eV; one from form D to form D, of 1.46 Å along ⟨1 −1 0⟩, at 0.63 eV; one from form D to form C, in which 2 atoms move together, by 1.47 and 1.06 Å, at 0.63 eV. Those with no finished band include one from form D to form D, of 2.79 Å along ⟨1 −1 0⟩, whose roughly relaxed middle lies at 0.92 eV.", "The easiest path, which crosses the crystal in the ab plane, takes 0.52 eV, by a calculation that rests partly on structures which only the potential relaxed.", "For such a defect a potential can be much farther from DFT than for a simple ion in a salt. To the potential this lattice is squeezed, with a mean pressure of 2.2 GPa, which can shift its own values. PET-OMat takes no spins as input, and learned mostly from parallel ones.", "In the supercell the potential has 0.66 eV for the saddle that limits its own easiest path, and on the same structures, with no atom moved, a second potential, MACE-MPA-0, has 0.67 eV.", "The remaining notes are on the crystal's structure and ground state.", "The magnetic order is undecided, since the lowest states are too close to rank with confidence."]}, "run_times": {"this_property": ["The learned potential PET-OMat, relaxations and nudged elastic bands for an interstitial's hops, then single points of the smaller cell in MACE-MPA-0 (49 atoms, at least 24 paths, minima and saddles relaxed again with 289 atoms): 1.7 h on 16 vCPUs (AMD EPYC).", "The learned potential PET-OMat, finite-difference Hessian to precondition DFT's steps, 5 runs (49 atoms): 20 to 32 s each on 4 vCPUs, summing to 2.1 min.", "r²SCAN single point, 8 runs (49 atoms, 108 k-points, spin-polarised): 90 s to 15 min each on 16 vCPUs, summing to 55 min.", "Together these used 42 vCPU-hours."]}}